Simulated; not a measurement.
{"step": "CH3OH* → CH3O* + H*", "covered_by": "(Cp)*, 3 in the cell, or 1.9 a nm²", "abbreviations": {"Cp": "cyclopentadienyl, C5H5"}, "face": "Ru(0001)", "about": "Part of a network of reactions for the thermal atomic layer deposition of Ru on itself. The slab was cut from the crystal at rev-vdW-DF2's lattice (a = 2.711, c = 4.276 Å), and is 6.4 Å thick, with its lowest 50% of atoms held. In rev-vdW-DF2's tests of this slab with Cl, CO and an adatom, a finer k-mesh than the energies' moved an energy of adsorption by up to 0.01 eV (0.5%), a wider cell (where the site was the same) by 0.01 eV (0.6%), and more held layers by 0.07 eV (3.3%), where the percentages are of those energies' mean size.", "method": "Plane-wave PAW DFT in our DFT code. rev-vdW-DF2 made the structures and vibrations, from starts that learned potentials proposed, and r²SCAN+rVV10, optB88-vdW and RPBE are single points on those structures. optB88-vdW is close kin to rev-vdW-DF2, so their agreement shows little. RPBE has no dispersion, so it binds large fragments too weakly, to the slab and to each other. A star marks what is adsorbed. Energies are electronic, with no zero-point energy unless they say so. PET-MAD ran with D3 dispersion. The slab is Ru100, with its lowest 50 atoms held, in a cell of 1.59 nm² by 22.5 Å, with a dipole correction. Its k-mesh is 2×2 shifted for structures and 3×3 shifted for energies, which are extrapolated from a Gaussian smearing of 0.2 eV. Each energy had a search for lower electronic states. rev-vdW-DF2's also tested for a magnet, and the other methods have spin only where it found one. In a bond or a structure the slab's atoms are marked (s) and the layer's (l), and z is from the slab's highest atom under the layer alone. Atoms count as bonded within 1.22 times the sum of their covalent radii plus 0.1 Å, and hollows of different stacking aren't told apart. Wavenumbers are with the slab held still, so by the reduced mass the stretch of a bond to one of its atoms is too low, by up to about half where that atom is much the lighter. The layer is held still too, so the stretch of a heavy atom's bond to one of its light atoms can be several times too low. The layer's copies are spectators, and whatever the equation names is added to them. Every structure has that same count, which stay whole on the slab but are arranged anew, and its energy is taken against the layer alone, as its own search arranged it, which needn't be the lowest way. What is added can squeeze the spectators into the rest of a small cell, which can cost more than on a wide face at this coverage. Only a metal atom that is added, bare or in a complex, may bond to spectators, and not if one of its ligands is their like. Any other bond to one counts as another species, and so as another step. Whether such a layer would form, or last at a process's temperature, isn't tested here. Each reactant and product is at its lowest found, in a cell of its own with the whole layer.", "the_layer_alone_in_rev-vdW-DF2": {"copies_by_their_bonds": {"C to 1 Ru (×5)": 3}}, "search": "The learned potential PET-MAD began 18 scans and 40 guesses with the bonds half made, tried tops in 64 further arrangements of the spectators, and refined the lowest. DFT tried 3 of its lowest paths, and a lower one may exist. Moves between sites, of the spectators too, are taken to be faster than the step.", "known_errors": ["Against 15 barriers of small molecules on Ru, Rh, Ir and NiAl, derived from measurements (three are those of functionals that match molecular beams, one of them RPBE), the mean absolute error was 0.41 eV (46% of the mean size) in rev-vdW-DF2, 0.50 (55%) in r²SCAN+rVV10, 0.35 (39%) in optB88-vdW and 0.16 (18%) in RPBE. On average rev-vdW-DF2 put the 7 from the gas 0.56 eV (77%) too low, the 5 splittings on the surface 0.29 eV (31%) too low and the 3 recombinations 0.28 eV (22%) too high. In rev-vdW-DF2, 29 differences between them of over 0.2 eV (0.87 on average) were 58% off, and 86% had the right sign. So rev-vdW-DF2 missed our pass mark (0.2 eV and 25%, with differences under 50% off and 85% right in sign). RPBE met it. Trends between faces are barely tested. No measured case had a halogen, a precursor or a large ligand, or was on Mo or a silicide.", "That check is of clean faces. Among spectators only two values were checked, water's binding among O on Ru and CO's barrier to burning among O on Rh (with 0.44 of a layer, against the measured 0.5), and the mean absolute error was 0.18 eV (20% of the mean size) in rev-vdW-DF2, 0.33 (37%) in r²SCAN+rVV10, 0.18 (21%) in optB88-vdW and 0.27 (30%) in RPBE. These are too few for a pass.", "A lower arrangement may exist. A fragment that is no step's reactant has seldom had such a start.", "Of 161 random states and tops on covered faces, a search twice as long from another seed found one lower by over 0.1 eV for 29 (18%), by 1.12 eV at most, and only a higher one for 25. It found one for 1 of the 2 that had none.", "In 14 random cases with no spin in the narrower cells, VASP's r²SCAN+rVV10 gave the saddles' heights over their two ends within 0.008 eV of this program's on average (1.0% of their mean size), and 0.04 eV at worst."], "outcome": "The top is a saddle that was converged on DFT's forces, with a negative curvature along its mode. DFT relaxations from its two sides gave the structures before and after it. Those could stop at 0.05 eV/Å, so either may be a shelf and no true minimum.", "top_above_the_reactants_eV": {"covered": {"rev-vdW-DF2": 0.49, "r²SCAN+rVV10": 0.54, "optB88-vdW": 0.51, "RPBE": 0.51, "range": "0.05 eV, 10% of their mean size (0.05 eV without RPBE)"}, "clean": {"rev-vdW-DF2": 0.74, "r²SCAN+rVV10": 0.8, "optB88-vdW": 0.78, "RPBE": 0.84}}, "top_above_the_free_molecule_eV": {"covered": {"rev-vdW-DF2": -0.11, "r²SCAN+rVV10": -0.22, "optB88-vdW": -0.11, "RPBE": 0.75, "range": "0.97 eV, 326% of their mean size (0.11 eV without RPBE)", "signs": "differ, but only by RPBE's"}, "clean": {"rev-vdW-DF2": -0.02, "r²SCAN+rVV10": -0.11, "optB88-vdW": 0.0, "RPBE": 0.72}}, "top_above_the_products_eV": {"covered": {"rev-vdW-DF2": 1.18, "r²SCAN+rVV10": 1.3, "optB88-vdW": 1.19, "RPBE": 1.0, "range": "0.30 eV, 26% of their mean size (0.12 eV without RPBE)"}, "clean": {"rev-vdW-DF2": 1.43, "r²SCAN+rVV10": 1.57, "optB88-vdW": 1.43, "RPBE": 1.3}}, "reaction_energy_eV": {"covered": {"rev-vdW-DF2": -0.69, "r²SCAN+rVV10": -0.77, "optB88-vdW": -0.67, "RPBE": -0.49, "range": "0.28 eV, 43% of their mean size (0.10 eV without RPBE)", "signs": "agree"}, "clean": {"rev-vdW-DF2": -0.69, "r²SCAN+rVV10": -0.77, "optB88-vdW": -0.65, "RPBE": -0.46}}, "rise_of_the_top_from_the_clean_face_eV": {"rev-vdW-DF2": -0.09, "r²SCAN+rVV10": -0.11, "optB88-vdW": -0.11, "RPBE": 0.03, "range": "0.14 eV, of values near zero (0.02 eV without RPBE)", "signs": "too near zero to tell"}, "rates": {"about": "By transition-state theory, at kT/h over the highest in free energy of the top and the two sides, with no tunnelling, diffusion or count of equivalent paths. Where two fragments meet, a constant is per site, and is to be multiplied by both coverages. The adsorbate's atoms vibrate harmonically on a rigid slab, with imaginary modes and those under 50 cm⁻¹ raised to that, which understates the entropy of what is loosely bound. They leave out the layer's own vibrations and the entropy of its arrangements.", "°C": [200, 300, 400], "forward": {"rev-vdW-DF2_zero_point_change_to_the_top_eV": -0.23, "rev-vdW-DF2_prefactor_over_the_top_at_300_°C_per_s": "2.1e+12", "log10_rate_constant_per_s": {"rev-vdW-DF2": [9.5, 10.0, 10.4], "r²SCAN+rVV10": [9.0, 9.6, 10.0], "optB88-vdW": [9.2, 9.8, 10.2], "RPBE": [9.2, 9.8, 10.2], "range": [0.5, 0.4, 0.4], "range_without_RPBE": [0.5, 0.4, 0.4]}}, "backward": {"rev-vdW-DF2_zero_point_change_to_the_top_eV": -0.09, "rev-vdW-DF2_prefactor_over_the_top_at_300_°C_per_s": "1.4e+13", "log10_rate_constant_per_s": {"rev-vdW-DF2": [1.5, 3.6, 5.1], "r²SCAN+rVV10": [0.2, 2.5, 4.1], "optB88-vdW": [1.5, 3.6, 5.0], "RPBE": [3.4, 5.1, 6.4], "range": [3.2, 2.6, 2.3], "range_without_RPBE": [1.3, 1.1, 1.0]}}, "from_the_gas": {"about": "Of an ideal gas that is trapped at every collision, and then either leaves or takes this step, on 15 sites a nm². It assumes a free way to where the path begins, which may be a ready hole in the layer, so the real chance may be orders of magnitude lower.", "collisions_per_site_and_s_at_10_Pa": [14000.0, 13000.0, 12000.0], "log10_chance_per_collision_if_the_way_in_is_free": {"rev-vdW-DF2": [-1.0, -1.4, -1.6], "r²SCAN+rVV10": [-0.2, -0.5, -0.8], "optB88-vdW": [-1.0, -1.4, -1.6], "RPBE": [-10.1, -8.9, -8.0], "range": [9.9, 8.4, 7.2], "range_without_RPBE": [0.8, 0.9, 0.8]}}}, "in_rev-vdW-DF2": {"apart": {"CH3OH*": "O to 1 Ru", "CH3O*": "O to 3 Ru", "H*": "H to 3 Ru"}, "along_the_path": {"before": {"eV_against_the_top_on_the_structures_mesh": -0.49, "parting_O5–H6_Å": 0.99, "bonded": "O to 1 Ru"}, "top": {"eV_against_the_top_on_the_structures_mesh": 0.0, "parting_O5–H6_Å": 1.4, "bonded": "O to 1 Ru; H to 1 Ru"}, "after": {"eV_against_the_top_on_the_structures_mesh": -1.1, "parting_O5–H6_Å": 4.72, "bonded": "O to 3 Ru; H to 3 Ru"}}, "at_the_top": {"bonds_to_the_slab_Å": {"O5–Ru(s)": [2.16], "H6–Ru(s)": [1.91]}, "own_bonds_Å": {"C1–H2": 1.11, "C1–H3": 1.12, "C1–H4": 1.11, "C1–O5": 1.41}, "bader_charge_e": -0.39, "bader_charges_e": {"C1": 0.5, "H2": 0.0, "H3": -0.02, "H4": 0.0, "O5": -0.99, "H6": 0.12}, "work_function_eV": {"the_layer_alone": 3.97, "with_it": 3.93}, "wavenumbers_cm-1": "1086i 89 100 213 227 253 325 621 904 1007 1109 1119 1386 1394 1412 2700 2888 2930", "to_the_nearest_spectators_Å": ["H3–H(l) 2.39", "O5–H(l) 2.56", "H4–H(l) 2.82"], "structure_Å": "C1 0.00 0.00 2.82; H2 -0.38 -0.23 3.83; H3 -0.70 0.73 2.33; H4 0.98 0.50 2.90; O5 0.12 -1.19 2.08; H6 -1.02 -1.49 1.31; Ru(s) 0.42 -1.01 -0.06; Ru(s) -2.28 -1.08 -0.07; H(l) -2.91 -0.17 2.40; H(l) 2.13 -2.72 2.50; H(l) 2.11 3.07 2.54"}}, "notes": ["Some of the clean face's values are from a cell of another width.", "In RPBE the reactant lies above the free molecule at this structure, so barriers and rates from that state mean little there."], "doubts": ["The barrier to getting through the layer from the gas has no estimate here, and may be what limits this step."], "run_times": ["a search for a fragment's layers with the learned potential PET-MAD (180 atoms): 3,117 s on 16 vCPUs (AMD EPYC).", "anneals by molecular dynamics, and relaxations with a learned potential, and not DFT (130 atoms): 112 s on one shared H100.", "relaxations with a learned potential, and not DFT (130 atoms): 1 s on one shared H100.", "rev-vdW-DF2 relaxation of a slab in our DFT code, 4 runs (130 atoms): 353 to 556 s each on 16 vCPUs (AMD EPYC).", "rev-vdW-DF2 single point on a slab in our DFT code, with a search for lower electronic states, 4 runs (130 to 136 atoms): 76 to 1,208 s each on 16 vCPUs (AMD EPYC).", "a search for a fragment's poses with the learned potential PET-MAD (106 atoms): 218 s on 16 vCPUs (AMD EPYC).", "a search for a step's saddles with the learned potential PET-MAD, 2 runs (106 to 136 atoms): 910 to 1,781 s each on 16 vCPUs (AMD EPYC, Intel Xeon).", "a search for a fragment's poses among spectators with the learned potential PET-MAD (136 atoms): 586 s on 16 vCPUs (AMD EPYC).", "rev-vdW-DF2 search for a saddle and its ends in our DFT code, with the learned potential PET-MAD choosing the steps (136 atoms): 2,976 s on 16 vCPUs (AMD EPYC).", "r²SCAN+rVV10 single point on a slab in our DFT code, with a search for lower electronic states, 2 runs (130 to 136 atoms): 355 to 433 s each on 16 vCPUs (AMD EPYC).", "optB88-vdW single point on a slab in our DFT code, with a search for lower electronic states, 2 runs (130 to 136 atoms): 132 to 234 s each on 16 vCPUs (AMD EPYC, Intel Xeon).", "RPBE single point on a slab in our DFT code, with a search for lower electronic states, 2 runs (130 to 136 atoms): 126 to 136 s each on 16 vCPUs (AMD EPYC).", "rev-vdW-DF2 force constants of an adsorbate by finite differences in our DFT code (136 atoms): 1,662 s on 16 vCPUs (AMD EPYC)."]}